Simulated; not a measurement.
{"formula": "MnSbO4", "space_group": "Cmmm", "property": "magnetocrystalline anisotropy and orbital moments", "method": {"name": "r²SCAN with spin–orbit coupling, in the projected form, by second variation", "program": "dft", "known_error": "Our tests hardly cover such a crystal, and so don't give its error. r²SCAN has no unique form for spins that can tilt. On 60 random magnets with small cells, in the DFT code but with older PAW data and coarser k-meshes, the spin–orbit part in its multicollinear form, which we trust less, differed from the projected form's by a median of 21%, and had the other sign for 6. In the projected form, second variation came within 10% of self-consistent runs for 56 of the 58 of those that had both."}, "notes": ["These values belong to the calculated collinear order, which may well not be the real one, and another order would have others.", "Spin–orbit coupling is added to the collinear state by second variation. In r²SCAN the spin moments within atomic spheres are Mn ±3.30 μB. This calculation leaves out the U, so its moments and gap differ from the ground state's. Without spin–orbit coupling, and on a rough k-mesh, the gap is about 1.6 eV.", "None of the insulators with first-row d³ or high-spin d⁵ ions that we set against measurement had a measured anisotropy over 0.3 meV per magnetic atom. Where the calculated one was larger, PBE and r²SCAN have differed by as much as a factor of two or three.", "The anisotropy is for 0 K, and includes the dipolar energy. We haven't tested the orbital moments against measurements.", "The remaining notes are on the crystal's structure and ground state.", "In our tests on oxides, the gap in r²SCAN with a U missed measured ones by 0.5 eV on average, and was about as often too wide as too narrow.", "r²SCAN+U can choose the wrong magnetic order, or give one to a crystal that really has none."], "caution": "Some of these results are doubtful; see the notes after them.", "structure": {"cell": {"a": 6.445, "b": 7.066, "c": 3.001}, "sites": [["Mn", "2a", 0, 0, 0], ["Sb", "2c", 0.5, 0, 0.5], ["O", "4h", 0.1906, 0, 0.5], ["O", "4i", 0, 0.3164, 0]], "relaxed_in": "r²SCAN+U (U = 1.7 eV on Mn)", "starting_structure": "a calculated one from the Alexandria database"}, "values": {"anisotropy_constant_MJ_per_m3": 1.68, "anisotropy_energy_meV_per_magnetic_atom": 0.71, "easy_axis": "[0.02 1 0]", "hard_axis": "c", "direction_is_clear_of_the_known_error": null, "orbital_moments_μB": {"spins along [0.02 1 0]": {"Mn": -0.023}, "spins along [1 −0.01 0]": {"Mn": -0.002}}}, "ground_state": {"method": "r²SCAN+U", "program": "dft", "energy_above_hull_meV_per_atom": 0, "magnetic_order": "antiferromagnetic"}, "notes_on_the_results": {"notes": ["In the calculated order, spins are opposed in all of the Mn–Mn pairs at 3.00 Å. The real crystal's pattern can be another.", "These values may be far off, even in sign, since it is an insulator whose Mn has 4 of one spin's d orbitals, and none of the other's, over 80% full.", "The easiest direction comes out as [0.02 1 0]. Spins along [1 −0.01 0] cost 0.71 meV per magnetic atom more, and along c, the hardest, 0.75. The barrier between the first two is K = 1.68 MJ/m³. The order has less symmetry than the crystal, and this is for the domain whose spins are reversed by the shortest step along [1 −1 0] and kept by that along [110].", "In meV per magnetic atom, the energy along [1 −0.01 0] less that along [0.02 1 0] is made of +0.71 from spin–orbit coupling in second variation and +0.00 from the dipolar fields between the atoms (without a sample's shape). Half the change in each element's spin–orbit energy is Mn +0.71, Sb +0.02, O −0.01. That splits what two elements cause together equally between them, and would add up to the first part if second order were exact.", "Orbital moments are means over a site's atoms, projected on orthogonalised (Löwdin) atomic orbitals, in second variation, and positive where parallel to the atom's spin.", "The dipolar part is summed over the spin density of the run without spin–orbit coupling. It leaves out each atom's field on itself, taking an atom to be all the points that lie nearest to it. With touching spheres as the atoms, it would be +0.01 meV per magnetic atom, in place of +0.00.", "In its projected form, r²SCAN sees the spin density only along the direction that is being tested, so a tilt of the spins away from that direction has no exchange field.", "The finest k-mesh has 512 points, with a smearing of 0.05 eV. The directions are compared by their free energies at that smearing. The PAW data and the cutoff, of 594 eV, are the defaults of the DFT code."]}, "run_times": {"this_property": ["r²SCAN single point (12 atoms, 64 k-points, spin-polarised): 19 s on 4 vCPUs (Intel Xeon).", "NumPy and SciPy, dipolar sum over the spin density: 9 s on 4 vCPUs (Intel Xeon).", "r²SCAN single point with force-theorem magnetic anisotropy, continued from the converged state, 2 runs (12 atoms, 64 k-points, spin-polarised): 46 s and 3.6 min (512-point k-mesh for the non-self-consistent bands) on 4 vCPUs (Intel Xeon).", "Together these used 19 vCPU-minutes."]}}